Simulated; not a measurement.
{"formula": "CsTmCdTe3", "space_group": "Cmcm", "property": "the gap in a hybrid whose exact exchange follows the crystal's screening at every distance", "method": {"name": "a range-separated dielectric-dependent hybrid, starting from the crystal as relaxed in r²SCAN+rVV10", "program": "dft", "run_in": "DD-RSH-CAM", "in_general": "DD-RSH-CAM (Chen et al., 2018, Phys. Rev. Materials 2, 073803) has full exact exchange at short range, and at long range a share 1/ε∞, by r²SCAN. Elements beyond Ni bring spin–orbit coupling, except beside some lanthanides. Zero-point motion is omitted. On 37 semiconductors without O or Cu, at measured cells, its mean error was 0.16 eV, and plain HSE06's 0.22. Many oxides' gaps are 0.5 to 1 eV too wide. The DFT code gives the permittivity, the screening and the levels. Our own scripts fit the range, and find the band edges, taking levels between the k-mesh's points from a like hybrid of shorter range.", "caveats": ["Our PAW files hold the 4f electrons of Tm in the core, as those of a trivalent ion, so its 4f moments and levels are left out unless a method treats that shell by name."]}, "notes": ["The 4f electrons of Tm are held in the core, so this is the gap between the other bands, and any 4f level inside it is missed. The hybrid's stated error wasn't measured on such crystals.", "The DFT code can't include spin–orbit coupling with that core, and with Te present the coupling may narrow the gap, by anything from next to nothing to some tenths of an eV or more."], "values": {"band_gap_by_DD-RSH-CAM_in_eV": 2.56, "excess_of_the_least_direct_gap_over_the_band_gap_by_DD-RSH-CAM_in_eV": 0.09, "electronic_permittivity_by_r²SCAN": 6.06, "inverse_range_of_the_screening_in_Å⁻¹": 1.16}, "structure": {"cell": {"a": 4.453, "b": 16.736, "c": 11.683}, "sites": [["Cs", "4c", 0, 0.2509, 0.25], ["Tm", "4a", 0, 0, 0], ["Cd", "4c", 0, 0.5418, 0.25], ["Te", "4c", 0, 0.9363, 0.25], ["Te", "8f", 0, 0.3766, 0.5427]], "relaxed_in": "r²SCAN+rVV10", "starting_structure": "a measured one from the Crystallography Open Database"}, "notes_on_the_results": {"notes": ["The DFT code calculated the crystal as relaxed in r²SCAN+rVV10, with no atom moved, and made its orbitals self-consistent in the dielectric-dependent hybrid DD-RSH-CAM. Here its share of exact exchange falls from 100% at short range to 16.5% at long range, and the rest is PBE's. The share is half way down when two electrons are 0.41 Å apart.", "The share at long range is the inverse of the electronic permittivity, which by perturbation theory in r²SCAN is 6.06, the mean of the principal values 4.82, 6.55 and 6.81.", "The inverse range, μ = 1.16 Å⁻¹, is fitted to the screening, as calculated at 1830 wavevectors in the random-phase approximation on r²SCAN's bands.", "Band gap in DD-RSH-CAM, without spin–orbit coupling: 2.56 eV, indirect, from Γ to the zone-boundary point k = (0, 1, 0). The least direct gap is 2.65 eV, at Γ. Here k is in the reciprocal axes of the conventional cell."]}, "run_times": {"this_calculation": ["r²SCAN DFPT permittivity and Born charges with their ground state (12 atoms, 48 k-points, 256-point k-mesh for the field's response in a reduced basis): 3.6 min on 16 vCPUs (AMD EPYC).", "RPA@r²SCAN dielectric matrix at one q-point with its ground state (12 atoms, 3 k-points, 1,816 empty bands, 150 eV screening cutoff): 81 s on 16 vCPUs (Intel Xeon).", "DD-RSH-CAM single point (12 atoms, 24 k-points): 92 s on 16 vCPUs (AMD EPYC).", "DD-RSH-CAM's screened stand-in single point with band energies (12 atoms, 24 k-points, bands at 3 k-points): 2.2 min on 16 vCPUs (AMD EPYC).", "Together these used 2.3 vCPU-hours."]}}